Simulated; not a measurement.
{"formula": "UI2Br2", "space_group": "C2/c", "property": "magnetic ground state among collinear orders", "method": {"name": "r²SCAN+rVV10", "program": "dft", "known_error": "On compounds of Ce, Yb and the actinides in our tests, it told rightly whether a magnet has a net moment or is an antiferromagnet in 29 of 41, and gave moments to 30 of 43 that have no magnetic order. Its competing phases and elements may have used any of our builds. Put on one zero, their energies agreed within 0.13 meV per atom in nine of ten, but about one magnetic run in fifty ended in another state."}, "notes": ["The moments are spins alone, and a site's is that within a sphere whose radius is about 0.4 of its atom's shortest bond.", "The values with spin–orbit coupling rest on a further run, with no atom moved and the spins started along c. All the others leave it out. A small change in an actinide's spin doesn't show that the coupling matters little.", "A partly filled 5f shell has several states in r²SCAN, and a calculation can end in one that is up to 0.1 eV per atom above the lowest, with another gap and another ranking of the magnetic orders.", "The moments on uranium are the spins alone, without the orbital moment, which opposes the spin and is usually as large or larger. The real moments on uranium, and their order, may be quite different, or they may vanish.", "r²SCAN puts the filled 5f levels of uranium too high and the empty ones too low, so the real gap may be much wider than r²SCAN's, as it was by 1.5 to 2 eV in our tests of three dioxides.", "With spin–orbit coupling a gap in r²SCAN+rVV10 is usually too narrow, so it needn't be nearer the real one than the gap without."], "caution": "Some of these results are doubtful; see the notes after them.", "values": {"magnetic_order": "ferromagnetic", "kind_of_order_is_decided_in_this_method": false, "net_moment_μB_per_formula_unit": 2.0, "magnetisation_T": 0.12, "site_moments_μB": {"U": 2.05, "I": -0.07, "Br": -0.03}, "with_spin_orbit": {"sizes_of_spin_moments_μB": {"U": 1.91}, "net_spin_moment_μB_per_formula_unit": 1.9}, "without_it_on_the_same_k_points": {"sizes_of_spin_moments_μB": {"U": 2.05}, "net_spin_moment_μB_per_formula_unit": 2.0}, "list_of_orders_from_another_structure_or_filling": [{"order": "spins opposed in half of the U–U pairs at 4.31 Å and none at 7.81 Å", "energy_meV_per_magnetic_atom": -28}, {"order": "spins opposed in half of the U–U pairs at 4.31 Å and half at 7.81 Å", "energy_meV_per_magnetic_atom": -28}, {"order": "spins opposed in half of the U–U pairs at 4.31 Å and all at 7.81 Å", "energy_meV_per_magnetic_atom": -27}, {"order": "spins opposed in all of the U–U pairs at 4.31 Å and half at 7.81 Å", "energy_meV_per_magnetic_atom": -21}, {"order": "parallel spins", "energy_meV_per_magnetic_atom": 0}]}, "structure": {"cell": {"a": 13.503, "b": 8.225, "c": 7.27, "beta": 90.72}, "sites": [["U", "4e", 0, 0.1437, 0.25], ["I", "8f", 0.134, 0.3823, 0.104], ["Br", "8f", 0.1154, 0.1077, 0.5847]], "relaxed_in": "r²SCAN+rVV10", "starting_structure": "a calculated one, made by putting other elements into a structure from the Materials Project or the Crystallography Open Database and relaxing it with the learned potential PET-OMat"}, "ground_state": {"method": "r²SCAN+rVV10", "program": "dft", "energy_above_hull_meV_per_atom": 30}, "notes_on_the_results": {"notes": ["By their coarse meshes of k-points, the list's energies can be several meV off.", "The crystal's relaxation moved far from the starting structure.", "The magnetic order is undecided, since an order that lay near or below parallel spins in rougher runs has no final run on this structure. The values are for the lowest that has one.", "This is the lowest state found from 15 collinear starts. The list's distances and energies, per U, are from rougher runs with fewer k-points, on the structure to which parallel spins first relaxed. With the two compared states relaxed and with the full k-points, the best other state lies 4.5 meV per U higher. The list leaves out further states, from −21 up.", "Parallel spins gain 52 meV per U by a distortion that changes the crystal's symmetry, to which an opposed order led. Much of that gain may come from another filling of the f orbitals, and not from the atoms' moves.", "Another order, which lay 21 meV per U below parallel spins in the rougher runs, has no final run on this state's structure. So their lead may be smaller.", "The list is from before parallel spins gained 52 meV per U, so its differences hold much of that gain, and aren't couplings of the spins."]}}